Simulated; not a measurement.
{"formula": "Ho2Fe2Si2C", "space_group": "C2/m", "property": "magnetic ground state among collinear orders", "method": {"name": "r²SCAN", "program": "our DFT code", "known_error": "On metals of V to Ni other than oxides and halides in our tests, it told rightly whether a magnet has a net moment or is an antiferromagnet in 82 of 96, made strong magnets' net moments 14% too large on average, and gave moments to 13 of 22 that have no magnetic order. Its competing phases and elements may have used one too. Put on one zero, their energies agreed within 0.13 meV per atom in nine of ten, but about one magnetic run in fifty ended in another state."}, "notes": ["The moments are spins alone, and a site's is that within a sphere whose radius is about 0.4 of its atom's shortest bond.", "Ho is calculated as trivalent, with its 4f electrons held in the core, so their moment and levels are left out. Its PAW file is pslibrary's, regenerated with an added f projector that was set by agreement with VASP.", "r²SCAN can give a metal moments that are too large, or that the real one lacks, and can choose the wrong order."], "caution": "Some of these results are doubtful; see the notes after them.", "structure": {"cell": {"a": 10.629, "b": 3.913, "c": 6.749, "beta": 130.01}, "sites": [["Ho", "4i", 0.4415, 0, 0.7079], ["Fe", "4i", 0.2015, 0, 0.0987], ["Si", "4i", 0.158, 0, 0.7114], ["C", "2a", 0, 0, 0]], "relaxed_in": "r²SCAN", "starting_structure": "a calculated one from the Open Quantum Materials Database"}, "values": {"magnetic_order_without_4f_moments": "antiferromagnetic", "kind_of_order_is_decided_in_this_method": true, "net_moment_without_4f_moments_μB_per_formula_unit": 0.0, "site_moments_without_4f_moments_μB": {"Fe": [1.4, -1.4]}, "list_of_orders": [{"order": "the ground state's order (spins opposed in half of the Fe–Fe pairs at 2.90 Å, all at 3.58 Å and none at 5.04 Å)", "energy_meV_per_magnetic_atom": -61}, {"order": "spins opposed in half of the Fe–Fe pairs at 2.90 Å, all at 3.58 Å and all at 5.04 Å", "energy_meV_per_magnetic_atom": -44}, {"order": "spins opposed in all of the Fe–Fe pairs at 2.90 Å, all at 3.58 Å and none at 5.04 Å (1.1 μB on Fe)", "energy_meV_per_magnetic_atom": -38}, {"order": "spins opposed in all of the Fe–Fe pairs at 2.90 Å, all at 3.58 Å and all at 5.04 Å", "energy_meV_per_magnetic_atom": -35}, {"order": "no moments", "energy_meV_per_magnetic_atom": 0}]}, "ground_state": {"method": "r²SCAN", "program": "our DFT code", "energy_above_hull_meV_per_atom": 0}, "notes_on_the_results": {"notes": ["By their coarse meshes of k-points, the list's energies can be several meV off.", "Spins are opposed in half of the Fe–Fe pairs at 2.90 Å and in all at 3.58 Å. The spins form alternating (112) layers, 1.9 Å apart.", "This is the lowest state found from 27 collinear starts. The list's distances and energies, per Fe, are from rougher runs with fewer k-points, on one structure close to the final one. With the two compared states relaxed and with the full k-points, this state lies 32 meV per Fe below the state without moments. The list leaves out further states, from −16.8 up.", "In its magnetic order, a distortion shifts atoms by up to 0.01 Å, which is averaged out in the structure that is given."]}}